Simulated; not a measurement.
{"fragment": "NH2NH", "formula": "H3N2", "covered_by": "dmpd*, 2 in the cell, or 1.3 a nm²", "abbreviations": {"dmpd": "2,4-dimethylpentadienyl, C7H11"}, "face": "Ru(0001)", "about": "Part of a network of reactions for the thermal atomic layer deposition of Ru on itself. The slab was cut from the crystal at rev-vdW-DF2's lattice (a = 2.711, c = 4.276 Å), and is 6.4 Å thick, with its lowest 50% of atoms held. In rev-vdW-DF2's tests of this slab with Cl, CO and an adatom, a finer k-mesh than the energies' moved an energy of adsorption by up to 0.01 eV (0.5%), a wider cell (where the site was the same) by 0.01 eV (0.6%), and more held layers by 0.07 eV (3.3%), where the percentages are of those energies' mean size.", "method": "Plane-wave PAW DFT in our DFT code. rev-vdW-DF2 made the structures and vibrations, from starts that learned potentials proposed, and r²SCAN+rVV10, optB88-vdW and RPBE are single points on those structures. optB88-vdW is close kin to rev-vdW-DF2, so their agreement shows little. RPBE has no dispersion, so it binds large fragments too weakly, to the slab and to each other. A star marks what is adsorbed. Energies are electronic, with no zero-point energy unless they say so. PET-MAD ran with D3 dispersion. The slab is Ru100, with its lowest 50 atoms held, in a cell of 1.59 nm² by 25 Å, with a dipole correction. Its k-mesh is 2×2 shifted for structures and 3×3 shifted for energies, which are extrapolated from a Gaussian smearing of 0.2 eV. Each energy had a search for lower electronic states. rev-vdW-DF2's also tested for a magnet, and the other methods have spin only where it found one. In a bond or a structure the slab's atoms are marked (s) and the layer's (l), and z is from the slab's highest atom under the layer alone. Atoms count as bonded within 1.22 times the sum of their covalent radii plus 0.1 Å, and hollows of different stacking aren't told apart. Wavenumbers are with the slab held still, so by the reduced mass the stretch of a bond to one of its atoms is too low, by up to about half where that atom is much the lighter. The layer is held still too, so the stretch of a heavy atom's bond to one of its light atoms can be several times too low. The layer's copies are spectators, and whatever the equation names is added to them. Every structure has that same count, which stay whole on the slab but are arranged anew, and its energy is taken against the layer alone, as its own search arranged it, which needn't be the lowest way. What is added can squeeze the spectators into the rest of a small cell, which can cost more than on a wide face at this coverage. Only a metal atom that is added, bare or in a complex, may bond to spectators, and not if one of its ligands is their like. Any other bond to one counts as another species, and so as another step. Whether such a layer would form, or last at a process's temperature, isn't tested here.", "the_layer_alone_in_rev-vdW-DF2": {"copies_by_their_bonds": {"C to 1 Ru (×3); C to 3 Ru (×2); H to 1 Ru": 2}}, "known_errors": ["Against 9 binding energies of H, O and small molecules on Ru, Rh and Ir, derived from measurements, the mean absolute error was 0.33 eV (29% of the mean size) in rev-vdW-DF2, 0.49 (43%) in r²SCAN+rVV10, 0.33 (29%) in optB88-vdW and 0.29 (25%) in RPBE. In rev-vdW-DF2, all of them were too strong. RPBE's error is mostly that of NH₃ and two alkanes, which it binds too weakly or not at all. In rev-vdW-DF2, 7 differences between them of over 0.2 eV (0.61 on average) were 25% off, and 100% had the right sign. So rev-vdW-DF2 missed our pass mark (0.2 eV and 25%, with differences under 50% off and 85% right in sign). Trends between faces are barely tested. No measured case had a halogen, a precursor or a large ligand, or was on Mo or a compound.", "That check is of clean faces. Among spectators only two values were checked, water's binding among O on Ru and CO's barrier to burning among O on Rh (with 0.44 of a layer, against the measured 0.5), and the mean absolute error was 0.18 eV (20% of the mean size) in rev-vdW-DF2, 0.33 (37%) in r²SCAN+rVV10, 0.18 (21%) in optB88-vdW and 0.27 (30%) in RPBE. These are too few for a pass.", "A lower arrangement may exist. A fragment that is no step's reactant has seldom had such a start.", "Of 161 random states and tops on covered faces, a search twice as long from another seed found one lower by over 0.1 eV for 29 (18%), by 1.12 eV at most, and only a higher one for 25. It found one for 1 of the 2 that had none.", "In 14 random cases with no spin in the narrower cells, VASP's r²SCAN+rVV10 gave the saddles' heights over their two ends within 0.008 eV of this program's on average (1.0% of their mean size), and 0.04 eV at worst."], "search": "The learned potential PET-MAD relaxed 73 starts, and then 32 changes to the lowest. Another learned potential relaxed the lowest again. DFT relaxed 4 of the proposed structures.", "reaction": "2 NH3(g) → NH2NH* + 1.5 H2(g)", "its_energy_eV": {"covered": {"rev-vdW-DF2": 0.34, "r²SCAN+rVV10": 0.35, "optB88-vdW": 0.38, "RPBE": 1.4, "range": "1.06 eV, 172% of their mean size (0.04 eV without RPBE)", "signs": "agree"}, "clean": {"rev-vdW-DF2": 0.04, "r²SCAN+rVV10": 0.05, "optB88-vdW": 0.08, "RPBE": 1.09}}, "rise_from_the_clean_face_eV": {"rev-vdW-DF2": 0.3, "r²SCAN+rVV10": 0.3, "optB88-vdW": 0.3, "RPBE": 0.32, "range": "0.02 eV, 7% of their mean size (0.00 eV without RPBE)", "signs": "agree"}, "in_rev-vdW-DF2": {"bonded": "N to 2 Ru; N to 1 Ru", "bonded_on_the_clean_face": "N to 2 Ru; N to 1 Ru", "bonds_to_the_slab_Å": {"N1–Ru(s)": [2.11, 2.12], "N3–Ru(s)": [2.18]}, "own_bonds_Å": {"N1–H2": 1.03, "N1–N3": 1.45, "N3–H4": 1.03, "N3–H5": 1.03}, "bader_charge_e": -0.31, "bader_charges_e": {"N1": -0.71, "H2": 0.36, "N3": -0.68, "H4": 0.36, "H5": 0.37}, "work_function_eV": {"the_layer_alone": 3.85, "with_it": 3.44}, "wavenumbers_cm-1": "194 223 343 372 472 594 682 871 1022 1190 1282 1530 3238 3306 3337", "to_the_nearest_spectators_Å": ["H4–H(l) 2.77", "N3–H(l) 3.27"], "structure_Å": "N1 0.00 0.00 1.53; H2 0.00 -0.62 2.35; N3 0.01 1.40 1.92; H4 -0.82 1.64 2.47; H5 0.88 1.63 2.43; Ru(s) -1.35 -0.23 -0.08; Ru(s) 1.34 -0.23 -0.08; Ru(s) -0.02 2.13 -0.14; H(l) -3.43 2.50 2.10; H(l) 0.78 4.58 1.98"}, "notes": ["Some of the clean face's values are from a cell of another width."], "run_times": ["a search for a fragment's layers with the learned potential PET-MAD (244 atoms): 5,777 s on 16 vCPUs (AMD EPYC).", "anneals by molecular dynamics, and relaxations with a learned potential, and not DFT (136 atoms): 109 s on one shared H100.", "relaxations with a learned potential, and not DFT, 2 runs (136 to 141 atoms): 1 s each on one shared H100.", "rev-vdW-DF2 relaxation of a slab in our DFT code, 8 runs (136 to 141 atoms): 282 to 678 s each on 16 vCPUs (AMD EPYC, Intel Xeon).", "rev-vdW-DF2 single point on a slab in our DFT code, with a search for lower electronic states, 4 runs (136 to 141 atoms): 92 to 1,109 s each on 16 vCPUs (AMD EPYC).", "a search for a fragment's poses with the learned potential PET-MAD (105 atoms): 155 s on 16 vCPUs (AMD EPYC).", "a search for a fragment's poses among spectators with the learned potential PET-MAD (141 atoms): 525 s on 16 vCPUs (AMD EPYC).", "r²SCAN+rVV10 single point on a slab in our DFT code, with a search for lower electronic states, 2 runs (136 to 141 atoms): 489 to 557 s each on 16 vCPUs (AMD EPYC, Intel Xeon).", "optB88-vdW single point on a slab in our DFT code, with a search for lower electronic states, 2 runs (136 to 141 atoms): 119 to 145 s each on 16 vCPUs (AMD EPYC).", "RPBE single point on a slab in our DFT code, with a search for lower electronic states, 2 runs (136 to 141 atoms): 117 to 183 s each on 16 vCPUs (AMD EPYC, Intel Xeon).", "rev-vdW-DF2 force constants of an adsorbate by finite differences in our DFT code (141 atoms): 1,037 s on 16 vCPUs (AMD EPYC)."]}